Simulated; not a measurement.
{"formula": "K2NaSbCl6", "space_group": "P2_1/c", "property": "refractive index and optical absorption", "method": {"name": "r²SCAN+rVV10 by independent particles, moved to HSE06's gap, without excitons, local fields, phonons or spin–orbit coupling", "program": "dft", "known_error": "In our tests on 54 crystals with direct gaps over 1.2 eV, it missed the refractive index measured below the gap by 3% on average, while Abbe numbers were about a quarter too high, and absorption near the edge was often only half the measured."}, "notes": ["If p, d or f levels of Sb form a band edge, spin–orbit coupling mixes them, which can shrink the spread between polarisations.", "The onsets rest on HSE06's gap, which is too narrow in such halides, and leave out excitons, which lower a real edge and so take back part of that error. In our tests on five, that gap lay from 1.5 eV under the measured edge of absorption to 0.3 above it.", "Coordinates of k are in the reciprocal axes of the conventional cell.", "The remaining notes are on the crystal's structure and ground state.", "The gap of a halide in r²SCAN+rVV10 is typically 25 to 35% too narrow, by our tests.", "With spin–orbit coupling a gap in r²SCAN+rVV10 is usually too narrow, so it needn't be nearer the real one than the gap without."], "caution": "Some of these results are doubtful; see the notes after them.", "values": {"refractive_index_at_long_wavelengths": 1.84, "electronic_permittivity": 3.4, "refractive_index_at_589_nm": 1.91, "birefringence_at_long_wavelengths": 0.008, "birefringence_at_589_nm": 0.009, "abbe_number": 18, "onset_of_direct_absorption_at_1_per_μm_eV": 4.27, "onset_above_band_gap_eV": 0.09, "onset_of_direct_absorption_at_10_per_μm_eV": 4.39, "direct_absorption_at_589_nm_per_μm": 0, "efficiency_of_an_ideal_solar_cell_0.5_μm_thick_by_direct_absorption_percent": 0.0}, "structure": {"cell": {"a": 7.071, "b": 7.582, "c": 12.541, "beta": 124.98}, "sites": [["K", "4e", 0.2787, 0.0826, 0.7492], ["Na", "2a", 0, 0, 0], ["Sb", "2d", 0.5, 0, 0.5], ["Cl", "4e", 0.1457, 0.0272, 0.2531], ["Cl", "4e", 0.2443, 0.688, 0.0521], ["Cl", "4e", 0.3716, 0.2013, 0.053]], "relaxed_in": "r²SCAN+rVV10", "starting_structure": "a calculated one from the Open Quantum Materials Database"}, "ground_state": {"method": "r²SCAN+rVV10", "program": "dft", "energy_above_hull_meV_per_atom": 14, "magnetic_order": "none"}, "notes_on_the_results": {"notes": ["Every transition is moved up by 0.55 eV, which makes the least direct gap 4.27 eV, as in HSE06. The band gap in HSE06 is 4.19 eV, and without phonons nothing is absorbed between the two.", "The transition across r²SCAN+rVV10's least direct gap, at the zone-boundary point k = (0.5, 0, −1), is allowed: its Kane energy 2|p|²/m is 1.23 eV, as a mean over polarisations. Another strong transition lies only 0.11 eV higher, and isn't counted.", "Some polarisation reaches 1 per μm at 4.27 eV, and at 4.36 eV all of them do, a spread of 0.09 eV. The first polarisation lies at 4° from a and the last perpendicular to the ab plane, 87° apart.", "Up to 11 eV, the mean ε₂, smoothed by 0.1 eV, has peaks of 7.5 at 4.8 eV, 6.0 at 6.8 eV and 4.3 at 10.0 eV.", "Spin–orbit coupling, which is left out, narrows the least direct gap by 0.18 eV, and may move the onsets by as much.", "The remaining notes are on the crystal's structure and ground state.", "Learned potentials relaxed some other structures of this formula and put them higher, and DFT didn't calculate them, so one may still be lower."]}, "run_times": {"this_property": ["HSE06 single point with band energies (20 atoms, 12 k-points, bands at 8 k-points): 16 s on 16 vCPUs (AMD EPYC).", "r²SCAN+rVV10 single point with independent-particle optics (20 atoms, 36 k-points, 18-point k-mesh for the optics, 182 bands, k·p interpolation between the k-points): 19 s on 16 vCPUs (AMD EPYC).", "r²SCAN+rVV10 single point with independent-particle optics (20 atoms, 36 k-points, 1 k-point for the optics, 49 empty bands): 14 s on 16 vCPUs (AMD EPYC).", "Together these used 13 vCPU-minutes."]}}